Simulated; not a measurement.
{"what": "The least recoil energy that knocks H off a surface, as in sputtering and in the ion step of plasma atomic layer etching", "surface": "bare Si(100), with buckled dimers (p(2×2)), then modified (added H: 8 in the cell, or 6.8 per nm²)", "kick": "It's given to the H atom, along the outward normal.", "series": "Other records change the material, its ending, the modifier, its coverage, the kicked atoms or the angle.", "method": "Born–Oppenheimer molecular dynamics in plane-wave PAW DFT, with r²SCAN in VASP, a cutoff of 400 eV and no dipole correction. It has a shifted 2×2 mesh, Gaussian smearing of 0.08 eV, whose free energy it follows, and the PAW files H and Si.", "search": "The kicked atoms are given one common velocity, and the rest start still, at 0 K. Velocity Verlet moves them on VASP's forces, with no thermostat and a time step that keeps each move under about 0.1 Å. As bonds stretch, the electrons are solved again from spin-polarised starts, and a lower state is taken. A trial near the threshold then goes back to about where that state became the lower. The energy that it still gains is added to the outward motion of the kicked atoms and their ligands. A trial ends once the leading atom has turned back, or has come clear, with whatever it carries, by 2.5 Å more than the covalent radii's sum and at least 4 Å, or by 0.8 Å less once it's over the whole slab and pulled by under 0.2 eV/Å. One that does neither in 1.6 ps or 700 steps, or that nears the slab's next image, counts as not leaving. One that is clear counts as leaving if it has energy to spare. That is its kinetic energy along the normal, less the binding that remains and the numerical drift of the total energy, of which a hot molecule, or one with atoms that weren't kicked, is charged only its rise's share. The binding comes from the slab and the fragment calculated apart, each neutral and as it stands. Kicks are tried until one that takes it off and one that doesn't lie within 6%. That assumes that a stronger kick never does less, which can fail where the atom runs into others or can take them with it. Where that seemed likely, a weaker kick was tried too.", "limits": "This is one site and one direction, and counts only the first flight. What leaves is taken to be neutral, and the electrons stay in their lowest state that was found. Their total spin is free to change, which a real flight may be too quick for, and would then cost more. There are no vibrations, which would spread the threshold, and no spin–orbit coupling, which would lower it for a heavy open-shell atom. It isn't the ion energy at which sputtering begins, since an ion passes on only part of its energy, and that has to be turned outwards.", "check_against_measurements": "Three thresholds in r²SCAN were checked against electron-beam damage. A threshold's largest part is the energy to free an atom, which was checked by 24 elements' cohesive energies, without zero-point or spin–orbit terms. In r²SCAN those are a mean of 0.36 eV (6%) off, and the differences between elements 0.51 eV (25%), of which 94% have the right sign. The three thresholds meet the marks that were set beforehand, but those differences miss theirs, of 20%, so a comparison between elemental solids is rough. Its bonds to other elements weren't checked.", "slab": "H₂₄Si₅₆, over 118 Å². The slab was cut from the bulk crystal, with 7 atomic layers and an H-capped back. The lowest 2 layers and their H are held. Of the surface before its modification: The p(2×2) buckling stands in for the real face's closely related c(4×2). The modified layer is the lowest, in r²SCAN+rVV10 in our DFT code, of those that learned potentials proposed after 7,896 trial structures. A plasma leaves a layer that is less ordered, and often thicker. Its lattice is r²SCAN+rVV10's, from our DFT code. Its free atoms were relaxed in r²SCAN in VASP, to a largest force of 0.03 eV/Å.", "threshold_in_r²SCAN": {"eV": 3.61, "between_eV": [3.514, 3.707], "found": "as the middle of those two kicks, to within 2.7%", "the_H_leaves_just_above_it_as": "H", "ratio_to_the_frozen_removal_energy": 1.03}, "the_kicked_atoms": {"about": "In r²SCAN, before the kick. Bonds are judged by distance, up to 1.25 times the covalent radii's sum, but none is counted between a compound's cations, and only one for an H on a non-metal. Bader's charges scatter by about 0.1 e between like atoms, and divide a bond between the host's own atoms unreliably.", "kicked_mass_Da": 1.0, "depth_of_the_H_under_the_highest_atom_Å": 0.0, "bonds_to_the_rest_Å": {"H–Si": [1.49]}, "Bader_charges_e": {"the_kicked_H": -0.61, "mean_of_the_atoms_that_hold_it": {"Si": 0.61}}, "the_slab's_gap_on_these_k_points_eV": 1.72}, "frozen_removal_energy": {"about": "The energy to take the kicked atoms far away with every atom frozen, theirs and the slab's, as single points on the r²SCAN structure. The slab and the free atoms are each neutral, and each the lowest that a few starting spins led to. The other methods start from r²SCAN's electronic states, and only rVV10 has long-range dispersion. Nothing relaxes, so it's more than a desorption energy.", "eV": {"r²SCAN": 3.51, "r²SCAN+rVV10": 3.52, "PBEsol": 3.51, "RPBE": 3.35, "HSE06": 3.49}, "the_methods": "agree that it costs energy", "spread_eV": 0.17, "spread_%_of_r²SCAN's": 4.7, "moments_in_r²SCAN_μB": {"free H": 1, "the slab that is left": 1.0}}, "trials_in_r²SCAN": [{"kick_eV": 3.514, "outcome": "the H turned back", "after_fs": 44, "steps_calculated": 41, "highest_rise_Å": 2.24, "gained_by_changes_of_spin_state_eV": 0.02, "drift_of_the_total_energy_%_of_the_kick": -0.1}, {"kick_eV": 3.707, "outcome": "H leaves", "after_fs": 20, "steps_calculated": 33, "highest_rise_Å": 2.37, "kinetic_energy_along_the_normal_eV": 0.18, "binding_that_remains_eV": 0.08, "spare_eV": 0.09, "gained_by_changes_of_spin_state_eV": 0.03, "drift_of_the_total_energy_%_of_the_kick": 0.0}, {"kick_eV": 5.21, "outcome": "H leaves", "after_fs": 10, "steps_calculated": 30, "highest_rise_Å": 2.31, "kinetic_energy_along_the_normal_eV": 1.74, "binding_that_remains_eV": 0.09, "spare_eV": 1.64, "gained_by_changes_of_spin_state_eV": 0.04, "drift_of_the_total_energy_%_of_the_kick": 0.0}], "the_slowest_flight_that_left": {"about": "In r²SCAN, after the kick of 3.707 eV. The rise, the kinetic energy and the pull are along the normal, for the centre of mass of the kicked atoms with any ligands that hung on them, less any that have broken away. Their moment is that within the PAW spheres, which hold only part of it.", "columns": ["fs", "rise_Å", "kinetic_energy_eV", "the_cell's_potential_energy_eV", "pull_back_eV_per_Å", "moment_μB"], "rows": [[2.13, 0.53, 2.62, 1.09, 2.88, 0.0], [4.92, 1.05, 1.22, 2.45, 2.37, 0.0], [9.08, 1.56, 0.53, 3.1, 0.81, 0.32], [15.0, 2.06, 0.26, 3.37, 0.34, 0.36]], "hardest_pull_eV_per_Å": 2.88, "at_a_rise_of_Å": 0.53, "as_H_comes_clear": {"angle_from_the_normal_deg": 27, "kinetic_energy_of_its_sideways_motion_eV": 0.05, "kinetic_energy_of_the_slab_eV": 0.03, "largest_move_of_an_atom_of_the_slab_Å": 0.08}}, "least_energy_of_a_particle_that_could_give_the_kick": {"about": "By the kinematics of one elastic head-on collision, from the r²SCAN threshold. They hold only for one direct hit from behind the atom, as by an electron that has crossed a thin foil, and aren't thresholds for a plasma's ions.", "an_ion_eV": {"He": 5.62, "Ne": 19.9, "Ar": 37.6, "Kr": 76.9, "Xe": 119.0}, "an_electron_keV": 1.66}, "tests_of_the_method": {"The frozen removal energy in r²SCAN on a Γ-centred 3×3 mesh": {"eV": 3.51, "difference_eV": 0.0, "difference_%": 0.0}}, "structure": {"about": "In Å, with atoms counted from 0.", "cell": [[10.872, 0.0, 0.0], [0.0, 10.872, 0.0], [0.0, 0.0, 24.3]], "symbols": ["Si", "Si", "Si", "Si", "Si", "Si", "Si", "Si", "Si", "Si", "Si", "Si", "Si", "Si", "Si", "Si", "H", "H", "H", "H", "H", "H", "H", "H", "H", "H", "H", "H", "H", "H", "H", "H", "Si", "Si", "Si", "Si", "Si", "Si", "Si", "Si", "Si", "Si", "Si", "Si", "Si", "Si", "Si", "Si", "Si", "Si", "Si", "Si", "Si", "Si", "Si", "Si", "Si", "Si", "Si", "Si", "Si", "Si", "Si", "Si", "Si", "Si", "Si", "Si", "Si", "Si", "Si", "Si", "H", "H", "H", "H", "H", "H", "H", "H"], "positions": [[5.436, 5.436, 2.928], [8.154, 8.154, 2.928], [5.436, 0.0, 2.928], [8.154, 2.718, 2.928], [0.0, 5.436, 2.928], [2.718, 8.154, 2.928], [0.0, 0.0, 2.928], [2.718, 2.718, 2.928], [9.513, 6.795, 4.287], [1.359, 9.513, 4.287], [9.513, 1.359, 4.287], [1.359, 4.077, 4.287], [4.077, 6.795, 4.287], [6.795, 9.513, 4.287], [4.077, 1.359, 4.287], [6.795, 4.077, 4.287], [4.622, 4.638, 2.007], [6.25, 6.233, 2.007], [7.356, 7.339, 2.007], [8.951, 8.968, 2.007], [4.644, 10.056, 2.0], [6.227, 0.815, 2.0], [7.338, 1.927, 2.0], [8.969, 3.509, 2.0], [0.791, 6.251, 2.0], [10.08, 4.62, 2.0], [3.533, 8.945, 2.0], [1.903, 7.362, 2.0], [0.814, 0.798, 2.007], [10.057, 10.074, 2.007], [1.92, 1.904, 2.007], [3.515, 3.532, 2.007], [8.175, 5.414, 5.644], [0.026, 8.128, 5.644], [8.132, 0.021, 5.644], [10.846, 2.743, 5.644], [2.697, 5.457, 5.644], [5.41, 8.179, 5.644], [2.739, 10.85, 5.644], [5.461, 2.692, 5.644], [1.36, 6.793, 7.085], [4.075, 9.514, 7.085], [1.357, 1.361, 6.917], [4.078, 4.075, 6.917], [6.793, 6.796, 6.917], [9.514, 9.511, 6.917], [6.796, 1.357, 7.085], [9.511, 4.078, 7.085], [0.0, 5.435, 8.485], [2.718, 8.153, 8.485], [0.0, 0.0, 8.231], [2.718, 2.718, 8.231], [5.436, 5.435, 8.231], [8.154, 8.153, 8.231], [5.436, 10.871, 8.485], [8.154, 2.717, 8.485], [4.154, 6.717, 9.724], [6.872, 9.435, 9.724], [3.999, 1.435, 9.724], [6.717, 4.153, 9.724], [9.435, 6.871, 9.724], [1.282, 9.589, 9.724], [9.59, 1.281, 9.724], [1.436, 3.999, 9.724], [3.226, 4.927, 10.942], [5.944, 7.644, 10.942], [2.211, 0.506, 10.944], [4.929, 3.224, 10.944], [7.647, 5.941, 10.944], [10.364, 8.66, 10.944], [8.661, 10.363, 10.942], [0.508, 2.209, 10.942], [5.566, 8.022, 12.336], [0.13, 2.587, 12.336], [5.306, 2.845, 12.337], [8.283, -0.131, 12.336], [2.847, 5.305, 12.336], [2.589, 0.126, 12.337], [10.742, 8.28, 12.337], [8.025, 5.562, 12.337]], "held_atoms": [0, 1, 2, 3, 4, 5, 6, 7, 8, 9, 10, 11, 12, 13, 14, 15, 16, 17, 18, 19, 20, 21, 22, 23, 24, 25, 26, 27, 28, 29, 30, 31], "kicked_atoms": [72], "direction_of_the_kick": [0, 0, 1], "moves_of_over_0.2_Å_by_the_end_of_the_trial_at_3.707_eV": {"H 72": [0.36, -0.36, 2.38]}}, "run_times": ["r²SCAN relaxation in VASP (80 atoms): 168 s on 32 vCPUs (AMD EPYC).", "single point in VASP (r²SCAN), 6 runs (79 to 80 atoms): 70 to 378 s each on 32 vCPUs (AMD EPYC).", "single points of a free atom or molecule in VASP, in several spin states (r²SCAN) (1 atoms): 19 s on 16 vCPUs (Intel Xeon).", "a leg of a r²SCAN trajectory in VASP, 3 runs (80 atoms): 1,296 to 3,209 s each on 32 vCPUs (Intel Xeon).", "single points in VASP (r²SCAN, r²SCAN+rVV10, PBEsol, RPBE), 2 runs (79 to 80 atoms): 120 to 226 s each on 32 vCPUs (AMD EPYC, Intel Xeon).", "single points of a free atom or molecule in VASP, in several spin states (r²SCAN, r²SCAN+rVV10, PBEsol, RPBE) (1 atoms): 44 s on 16 vCPUs (Intel Xeon).", "r²SCAN single point in VASP, with Bader's charges by critic2 (80 atoms): 95 s on 32 vCPUs (AMD EPYC).", "single points in VASP (r²SCAN, HSE06), 2 runs (79 to 80 atoms): 640 to 1,134 s each on 32 vCPUs (AMD EPYC, Intel Xeon).", "single points of a free atom or molecule in VASP, in several spin states (r²SCAN, HSE06) (1 atoms): 64 s on 16 vCPUs (AMD EPYC)."]}